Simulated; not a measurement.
{"formula": "BaTiO3", "space_group": "P4mm", "property": "surface energy and band edges", "of": {"face": "(1 1 0)", "termination": "half a plane of O, with BaTiO at 1.40 Å beneath it as cut"}, "method": {"name": "r²SCAN on a slab, with HSE06 for the band edges that are marked so", "program": "dft", "known_error": "In our tests on ten faces, ionisation energies were on average 0.4 eV off in HSE06 and 0.8 in r²SCAN, and up to 1.1 and 1.7 too low (MgO), and seven faces' affinities 0.3 and 0.4 eV off on average, and up to 0.9 and 1.2; the surface energy is untested."}, "notes": ["The cut leaves half of one plane on each side, and a face that ends in a whole plane can have very different values.", "The cut breaks 26.0 Ba–O (2.79 to 2.92 Å) and 8.7 Ti–O (1.99 Å) bonds per nm², for the two new faces together.", "The slab is bare and stoichiometric. A learned potential (PET-OMat) chose its cut and starting positions, from which r²SCAN relaxed it, with its middle held. A reconstruction may have been missed.", "The remaining notes are on the crystal's structure and ground state.", "The gap in r²SCAN is typically 20 to 30% too narrow, by our tests."], "caution": "Some of these results are doubtful; see the notes after them.", "values": {"surface_energy_J_per_m2": 1.16, "ionisation_energy_eV": 6.02, "electron_affinity_eV": 3.79, "ionisation_energy_hse06_eV": 6.74, "electron_affinity_hse06_eV": 3.43, "gap_at_face_eV": 2.23, "tensile_surface_stress_averaged_over_directions_N_per_m": -0.4, "outer_atoms_move_out_from_slab_middle_A": {"O": -0.25}}, "measured": ["Measured on BaTiO3 (P4mm): electron affinity 3.82 eV."], "structure": {"cell": {"a": 3.972, "c": 4.113}, "sites": [["Ba", "1a", 0, 0, 0], ["Ti", "1b", 0.5, 0.5, 0.4819], ["O", "1b", 0.5, 0.5, 0.0391], ["O", "2c", 0.5, 0, 0.5221]], "relaxed_in": "r²SCAN", "starting_structure": "a measured one from the Crystallography Open Database", "slab": {"atoms": 80, "thickness_A": 22.5, "surface_cell": {"a": 5.62, "b": 8.23, "gamma": 90.0}}}, "ground_state": {"method": "r²SCAN", "program": "dft", "energy_above_hull_meV_per_atom": 0, "magnetic_order": "none"}, "notes_on_the_results": {"notes": ["The surface stress isn't converged with thickness: a thinner slab gives -0.6 N/m."]}, "run_times": {"this_property": ["The learned potential PET-OMat, first guess at the structure, which DFT may not use (5 atoms): 11 s on 4 vCPUs (Intel Xeon).", "The learned potential PET-OMat, screening and relaxations of candidate slabs, 3 runs (at most 128 atoms): from 45 s (1 face) to 4.3 min (12 faces) on 16 vCPUs (AMD EPYC), summing to 6.2 min.", "r²SCAN relaxation in a fixed cell, 8 runs (cell with vacuum): from 26 s (20 atoms, 20 k-points, 7 steps) to 12 min (90 atoms, 4 k-points, 13 steps) on 16 vCPUs, summing to 27 min.", "r²SCAN single point, 9 runs (cell with vacuum): from 13 s (30 atoms, 30 k-points) to 2.0 min (60 atoms, 9 k-points) on 16 vCPUs, summing to 7.3 min.", "r²SCAN single point, 8 runs: from 5 s (5 atoms, 210 k-points) to 1.7 min (60 atoms, 6 k-points, cell with vacuum) on 4 vCPUs (AMD EPYC), summing to 4.1 min.", "r²SCAN single point with band energies, 4 runs (cell with vacuum): from 65 s (30 atoms, 30 k-points, bands at 39 k-points) to 7.6 min (90 atoms, 9 k-points, bands at 16 k-points) on 16 vCPUs, summing to 18 min.", "r²SCAN single point with band energies, 2 runs (5 atoms, bands at 1 k-point): 2 s (128 k-points) and 2 s (108 k-points) on 4 vCPUs (AMD EPYC).", "HSE06 single point, 5 runs: from 6 s (5 atoms, 128 k-points) to 55 min (60 atoms, 4 k-points, cell with vacuum) on 16 vCPUs, summing to 89 min.", "Together these used 40 vCPU-hours.", "These runs were for 4 cuts of its faces together."]}}